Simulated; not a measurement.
{"defect": "a vacancy of Ti", "place": "4.2 Å inside the electrode from interface 1", "stack": "monoclinic HfO₂(010) between TiN(001) electrodes with 3.7 more O per nm²", "series": ["A vacancy of Ti, in a stack of monoclinic HfO₂(010) between TiN(001) electrodes with 3.7 more O per nm², by its depth"], "model": "The clean cell has 296 atoms and an area of 107 Å², with sides of 10.6 and 10.7 Å. It repeats the electrode and the oxide with no vacuum, so it's a shorted capacitor with two interfaces, whose outer planes of metal are 21.8 Å apart. The electrode is 5 atomic planes of rock-salt TiN(001). It's strained by +2.5% and −3.0% in the plane, to fit the oxide, which has r²SCAN's lattice. The oxide has 4 O atoms beyond its formula for each interface. From interface 1 to 2, its planes of 8 cations have 12, 16, 16, 16, 16, 16, 16 and 12 O atoms before, between and after them. The learned potential PET-MAD annealed its faces from 2200 K, with springs that kept the electrode whole and the layers from mixing. r²SCAN took the lowest of 3 such stacks, tried 14 local disturbances on it (none of the last round lowered it by over 0.06 eV), and relaxed its atoms and period. It is one model, and a real interface has many structures. ", "method": "Plane-wave PAW DFT, with waves that fade out about a cutoff of 510 eV and end at 561, a shifted 2×2×1 k-mesh and 0.2 eV of Gaussian smearing, extrapolated to none. The meta-GGA r²SCAN relaxed all the atoms. The screened hybrid HSE06, the meta-GGA LAK and the GGA PBEsol are single points on its structures. Each functional's last run had a search for lower electronic states, and a free spin unless a note says otherwise. A hybrid gives the oxide the widest gap of these, and is the least suited to the metal. The learned potential PET-MAD relaxed 19 starts at this site. r²SCAN relaxed 1 of the resulting forms. Before r²SCAN's lowest form was chosen, another learned potential relaxed 64 distortions of the best so far, which gave no new form to try. The lattice is the clean stack's. Every formation energy includes r²SCAN's step to a 4×4×1 mesh, which is −0.22 eV. The oxide's band edges are its bulk's in the same functional, lined up by the potential at its inner atoms. The cell is neutral, so any charge on the defect comes from the electrodes, whose Fermi level sets it. Every value is for this cell's 9.4 × 10¹³ defects per cm², with no correction to a lone defect. Inside the oxide that density favours smaller charges, lowers a positive defect's levels and raises a negative one's. No value has vibrations or temperature.", "known_errors": "Against 10 measured barriers for electrons, in stacks with stoichiometric interfaces, HSE06 was 1.34 eV off on average (42% of their size), mostly too low. That failed our check, as it did no better between like cases than predicting no change. Against 8 measured barriers for electrons, in stacks with oxidised interfaces, HSE06 was 0.80 eV off on average (25% of their size), mostly too low. That failed our check, as it did no better between like cases than predicting no change. A defect's shift of the barrier had the measured sign in 9 of 9 cases in HSE06, as a median over sites, though 7 of those medians were under 0.1 eV. No formation energy or size of a shift was checked. Where this model's barriers differ from a real gate's, a defect inside the oxide can take another charge there, and its energy differs by about its charge times that. In r²SCAN, doubling the cell's area (at one k-point) lowered the formation energies of charged defects inside the oxide by 0.07 to 0.21 eV in HfO₂ (four cases, averaging 3.5% of their mean size) and by 0.4 to 0.5 eV in SiO₂ (three, 23%). It moved two in amorphous Al₂O₃ by −0.1 and +0.7 eV, the second of which had rebuilt the small cell's glass, and two at an interface by up to 0.06 eV. A harder search, from other random starts, agreed within 0.02 eV in 22 of 23 sampled cases, and lowered one O vacancy in a glass by 1.4 eV (23%). Both used only PET-MAD. Further starts from another learned potential lowered 5 of 50 cases by over 0.1 eV, by a median of 0.4 eV (19%) and up to 4.8, and the method says whether this case had those. No search annealed, so a lower form can still be missed, above all in a glass.", "conventions": "A formation energy exchanges atoms with hcp Ti. A solid element has its r²SCAN structure and no spin, and a hybrid's energy for a metal is a doubtful zero. Edges and peaks count from the Fermi level, and the near atoms' places from the defect, with z rising through the oxide from interface 1 to 2. The barrier runs from the Fermi level to the oxide's conduction edge. The bands' shift fades towards a far electrode because the two are shorted. The barrier's shift follows that of the bands back to the nearer interface, and a positive one raises the electrode's effective work function.", "the_site_in_the_clean_stack_in_r²SCAN": [{"atom": "Ti64", "bonds_angstrom": ["N 2.10", "N 2.10", "N 2.11", "N 2.13", "N 2.14", "N 2.16"], "bader_charge": 1.79}], "formation_energy_eV": {"HSE06": 2.81, "LAK": 2.25, "r²SCAN": 2.98, "PBEsol": 3.57}, "electron_barrier_of_the_clean_interface_eV": {"HSE06": 1.96, "LAK": 1.81, "r²SCAN": 1.71, "PBEsol": 1.47}, "shift_of_that_barrier_eV": {"HSE06": 0.0, "LAK": -0.01, "r²SCAN": 0.0, "PBEsol": -0.01}, "agreement_of_the_functionals": {"formation_energy": "the same sign in all, with a spread of 1.32 eV, or 45% of its mean size", "shift_of_the_barrier": "within 0.02 eV of zero in all, with a spread of 0.01 eV"}, "relaxed_structure": {"r²SCAN": {"bonds_angstrom": {"N53": {"Ti86": 2.03, "Ti38": 2.05, "Ti56": 2.07, "Ti57": 2.09, "Ti65": 2.1}, "N59": {"Ti92": 2.05, "Ti44": 2.06, "Ti71": 2.07, "Ti63": 2.08, "Ti70": 2.09}, "N60": {"Ti71": 2.05, "Ti93": 2.06, "Ti45": 2.06, "Ti65": 2.08, "Ti72": 2.1}, "N80": {"Ti92": 2.05, "Ti93": 2.06, "Ti86": 2.06, "Ti85": 2.08, "Ti112": 2.12}, "N52": {"Ti37": 2.05, "Ti85": 2.05, "Ti56": 2.05, "Ti63": 2.07, "Ti55": 2.11}, "N32": {"Ti38": 2.04, "Ti44": 2.04, "Ti45": 2.05, "Ti37": 2.07, "Ti16": 2.19}}, "distances_across_the_vacancy_angstrom": {"N53–N52": {"now": 2.96, "clean": 2.9}, "N59–N60": {"now": 2.97, "clean": 2.9}, "N53–N32": {"now": 3.08, "clean": 2.99}, "N59–N32": {"now": 3.09, "clean": 2.99}, "N52–N32": {"now": 3.1, "clean": 3.0}, "N59–N80": {"now": 3.1, "clean": 3.01}}, "largest_move_of_a_host_atom_angstrom": {"within 5 Å": 0.09, "beyond": 0.04}, "near_atoms_angstrom": {"N59": [2.11, -0.44, -0.03], "N53": [-2.1, 0.47, -0.03], "N60": [-0.3, -2.16, -0.03], "N80": [0.0, -0.01, 2.2], "N52": [0.31, 2.19, -0.04], "N32": [0.0, 0.02, -2.23], "Ti65": [-2.31, -1.61, -0.05], "Ti63": [2.3, 1.63, -0.04], "Ti86": [-2.01, 0.43, 2.0], "Ti85": [0.29, 2.04, 2.0], "Ti92": [2.01, -0.41, 2.02], "Ti93": [-0.3, -2.04, 2.02], "Ti38": [-1.99, 0.44, -2.08], "Ti45": [-0.3, -2.01, -2.08], "Ti44": [1.99, -0.4, -2.09], "Ti37": [0.3, 2.06, -2.08], "Ti71": [1.73, -2.47, -0.04], "Ti56": [-1.72, 2.51, -0.06], "Ti70": [4.16, -0.84, -0.02], "Ti57": [-4.16, 0.88, -0.04], "Ti72": [-0.62, -4.24, -0.04], "Ti112": [-0.04, -0.05, 4.32], "Ti55": [0.63, 4.28, -0.01], "Ti16": [-0.12, 0.05, -4.42]}}}, "electrons": {"HSE06": {"oxide_edges_nearest_the_defect_in_the_clean_stack_eV": {"valence": -3.72, "conduction": 1.96}, "bader_charges": {"N53": -1.75, "N59": -1.75, "N60": -1.75, "N80": -1.72, "N52": -1.75, "N32": -1.72}, "their_changes_from_the_clean_stack": {"N53": 0.15, "N59": 0.15, "N60": 0.15, "N80": 0.14, "N52": 0.15, "N32": 0.12}, "spin_on_the_near_atoms_muB": 0.0, "shift_of_the_oxide's_bands_eV_by_distance_from_that_interface": {"4 Å": 0.0, "8 Å": 0.0, "11 Å": 0.0, "14 Å": 0.01, "17 Å": 0.01}}, "LAK": {"oxide_edges_nearest_the_defect_in_the_clean_stack_eV": {"valence": -2.99, "conduction": 1.81}, "bader_charges": {"N53": -1.77, "N59": -1.77, "N60": -1.77, "N80": -1.73, "N52": -1.77, "N32": -1.74}, "their_changes_from_the_clean_stack": {"N53": 0.15, "N59": 0.15, "N60": 0.15, "N80": 0.14, "N52": 0.15, "N32": 0.12}, "spin_on_the_near_atoms_muB": 0.0, "shift_of_the_oxide's_bands_eV_by_distance_from_that_interface": {"4 Å": 0.0, "8 Å": 0.0, "11 Å": 0.0, "14 Å": 0.0, "17 Å": 0.01}}, "r²SCAN": {"oxide_edges_nearest_the_defect_in_the_clean_stack_eV": {"valence": -2.87, "conduction": 1.71}, "bader_charges": {"N53": -1.71, "N59": -1.71, "N60": -1.71, "N80": -1.67, "N52": -1.71, "N32": -1.68}, "their_changes_from_the_clean_stack": {"N53": 0.14, "N59": 0.14, "N60": 0.15, "N80": 0.14, "N52": 0.15, "N32": 0.12}, "spin_on_the_near_atoms_muB": 0.0, "shift_of_the_oxide's_bands_eV_by_distance_from_that_interface": {"4 Å": 0.0, "8 Å": 0.0, "11 Å": 0.0, "14 Å": 0.0, "17 Å": 0.01}}, "PBEsol": {"oxide_edges_nearest_the_defect_in_the_clean_stack_eV": {"valence": -2.5, "conduction": 1.47}, "bader_charges": {"N53": -1.61, "N59": -1.61, "N60": -1.61, "N80": -1.58, "N52": -1.61, "N32": -1.58}, "their_changes_from_the_clean_stack": {"N53": 0.14, "N59": 0.14, "N60": 0.14, "N80": 0.13, "N52": 0.14, "N32": 0.12}, "spin_on_the_near_atoms_muB": 0.0, "shift_of_the_oxide's_bands_eV_by_distance_from_that_interface": {"4 Å": 0.0, "8 Å": 0.0, "11 Å": 0.0, "14 Å": 0.0, "17 Å": 0.0}}}, "run_times": ["search of the defect's forms with the learned potential PET-MAD (295 atoms): 125 s on 16 vCPUs (Intel Xeon).", "relaxation with r²SCAN, 2 runs (295 to 296 atoms): 136 to 740 s each on 16 vCPUs (AMD EPYC, AMD EPYC 9755).", "single point with r²SCAN, 4 runs (295 to 296 atoms): 256 to 1,136 s each on 32 vCPUs (AMD EPYC, AMD EPYC 9755, Intel Xeon).", "relaxations with a learned potential, and not DFT (295 atoms): 10 s on one shared H100.", "single point with HSE06, 2 runs (295 to 296 atoms): 221 to 243 s each on one H100.", "single point with LAK, 2 runs (295 to 296 atoms): 731 to 2,809 s each on 32 vCPUs (AMD EPYC, AMD EPYC 9755).", "single point with PBEsol, 2 runs (295 to 296 atoms): 474 to 1,177 s each on 32 vCPUs (AMD EPYC, Intel Xeon)."]}